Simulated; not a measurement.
{"formula": "Tl3UBr6", "space_group": "P2_1/c", "property": "electric field gradients and quadrupole couplings", "method": {"name": "r²SCAN+U (U = 1 eV on uranium)", "program": "dft", "known_error": "In our tests on 74 crystals, none a known magnet or with a U, 83 quadrupole couplings lay typically 10% from the measured ones, but small ones can be far off, and in four salts with nearly degenerate d orbitals Fe's Mössbauer splittings were mostly 1.6 to 3 times too large."}, "notes": ["The gradients are for atoms at rest. Vzz is the tensor's principal value of largest size. A coupling is the size of eQVzz/h, for the isotope's tabulated quadrupole moment Q (Stone, IAEA, INDC(NDS)-0833, 2021). A site's number counts its element's sites in the structure's order.", "Spin–orbit coupling is left out, which can move the gradients at and beside Tl and U. In our tests it moved some heavy elements' by next to nothing, and Bi's in Bi₂Se₃ by over half.", "We haven't compared a gradient at Tl1 and Tl2 with measurement, so the known error doesn't cover it.", "The gradients are those of the magnetic state, whose order, uneven filling of the orbitals or slight distortion can give a site a gradient or an asymmetry that the structure's symmetry forbids. Where it makes a site's atoms differ, the largest is given. An NQR line leaves out the hyperfine field of that order, which would split it.", "The remaining notes are on the crystal's structure and ground state.", "The ground state's moments on uranium are the spins alone, without the orbital moments that spin–orbit coupling brings. The real moments on uranium, and their order, may be quite different, or they may vanish.", "In our tests on UO₂, CeO₂ and CeF₃, the gap in r²SCAN+U was about 1 to 3 eV too narrow (against the measured gaps in Chen and Kaltsoyannis, J. Phys. Chem. C 126, 11426, 2022; Lukens et al., Chemical Science, 2023; and Itoh et al., Journal of Luminescence, 2009).", "With spin–orbit coupling a gap in r²SCAN+U is usually too narrow, so it needn't be nearer the real one than the gap without.", "r²SCAN+U can choose the wrong magnetic order, or give one to a crystal that really has none."], "caution": "Some of these results are doubtful; see the notes after them.", "values": {"sites": {"Tl1": {"Vzz_1e21_V_per_m2": 4.32, "asymmetry": 0.93}, "Tl2": {"Vzz_1e21_V_per_m2": 5.61, "asymmetry": 0.31}, "U": {"Vzz_1e21_V_per_m2": null}, "Br1": {"Vzz_1e21_V_per_m2": 4.92, "asymmetry": 0.08, "Vzz_axis": "at 20° to its shortest bond (to U)", "isotope": "79Br", "quadrupole_coupling_size_MHz": 36.8, "highest_NQR_line_MHz": 18.4}, "Br2": {"Vzz_1e21_V_per_m2": 8.28, "asymmetry": 0.46, "Vzz_axis": "towards a neighbouring U", "isotope": "79Br", "quadrupole_coupling_size_MHz": 61.8, "highest_NQR_line_MHz": 32.0}, "Br3": {"Vzz_1e21_V_per_m2": -6.79, "asymmetry": 0.18, "Vzz_axis": "at 78° to its shortest bond (to U)", "isotope": "79Br", "quadrupole_coupling_size_MHz": 50.7, "highest_NQR_line_MHz": 25.5}}}, "structure": {"cell": {"a": 7.732, "b": 8.697, "c": 13.078, "beta": 121.02}, "sites": [["Tl", "2a", 0, 0, 0], ["Tl", "4e", 0.1959, 0.0905, 0.7344], ["U", "2d", 0.5, 0, 0.5], ["Br", "4e", 0.1351, 0.1649, 0.45], ["Br", "4e", 0.2631, 0.7161, 0.4175], ["Br", "4e", 0.4149, 0.0667, 0.2593]], "relaxed_in": "r²SCAN+U (U = 1 eV on uranium)", "starting_structure": "a calculated one from the Alexandria database"}, "ground_state": {"method": "r²SCAN+U", "program": "dft", "energy_above_hull_meV_per_atom": 27, "magnetic_order": "ferromagnetic", "kind_of_order_is_decided_in_this_method": false}, "notes_on_the_results": {"notes": ["In 10²¹ V/m², Vzz comes out as −2.65 (asymmetry 0.64) at U. That isn't given as a value, since the f shell may be partly filled, and this calculation can't be relied on for which of its orbitals are filled.", "By Löwdin's projections, Br1's p orbital along the axis of Vzz holds 1.74 electrons, and the two across it 1.81 each on average; Br2's p orbital along the axis of Vzz holds 1.73 electrons, and the two across it 1.83 each on average; Br3's p orbital along the axis of Vzz holds 1.85 electrons, and the two across it 1.76 each on average. These counts move charge from anions to cations, so they compare only between sites with like neighbours, and to about 0.03 electron. In our tests an imbalance of under 0.2 electron followed the gradient poorly.", "Where the asymmetry is near 1, Vzz's sign and axis say little.", "The remaining notes are on the crystal's structure and ground state.", "The magnetic order is undecided, since the lowest states are too close to rank with confidence. The spins lie 7.7 Å or more apart and hardly couple, so they would be paramagnetic at all but the lowest temperatures.", "The gap depends on the order: in r²SCAN+U and on the same k-points, another state, with opposed spins and no net moment, has a gap that is 0.05 eV wider.", "The electrons with a U may settle in several states, and this is the lowest that a search found in this cell."]}, "run_times": {"this_property": ["r²SCAN+U single point with electric field gradients (20 atoms, 60 k-points, spin-polarised): 66 s on 16 vCPUs (Intel Xeon).", "r²SCAN+U single point (20 atoms, 60 k-points, spin-polarised): 86 s on 16 vCPUs (Intel Xeon).", "Together these used 41 vCPU-minutes."]}}